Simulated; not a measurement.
{"formula": "Na2S2O7", "space_group": "P-1", "property": "refractive index and optical absorption", "method": {"name": "r²SCAN by independent particles, moved to HSE06's gap, without excitons, local fields, phonons or spin–orbit coupling", "program": "dft", "known_error": "In our tests on 54 crystals with direct gaps over 1.2 eV, it missed the refractive index measured below the gap by 3% on average, while Abbe numbers were about a quarter too high, and absorption near the edge was often only half the measured."}, "notes": ["The onsets share the error of HSE06's gap. In our tests on 19 crystals other than halides to which it gave over 6 eV, HSE06 missed the measured gap, mostly an edge of absorption, by 0.65 eV on average, and was usually too narrow.", "The remaining notes are on the crystal's structure and ground state.", "The gap in r²SCAN is typically 20 to 30% too narrow, by our tests."], "structure": {"cell": {"a": 6.751, "b": 6.818, "c": 6.861, "alpha": 83.57, "beta": 62.97, "gamma": 83.66}, "sites": [["Na", "2i", 0.1184, 0.1655, 0.255], ["Na", "2i", 0.2712, 0.3616, 0.6749], ["S", "2i", 0.2336, 0.6596, 0.2501], ["S", "2i", 0.3581, 0.8587, 0.8134], ["O", "2i", 0.0845, 0.8291, 0.35], ["O", "2i", 0.1161, 0.5101, 0.2172], ["O", "2i", 0.2061, 0.74, 0.7912], ["O", "2i", 0.2645, 0.0526, 0.8917], ["O", "2i", 0.3777, 0.5842, 0.3492], ["O", "2i", 0.4159, 0.739, 0.0096], ["O", "2i", 0.4183, 0.1437, 0.3639]], "relaxed_in": "r²SCAN", "starting_structure": "a measured one from the Crystallography Open Database"}, "values": {"refractive_index_at_long_wavelengths": 1.55, "electronic_permittivity": 2.4, "refractive_index_at_589_nm": 1.56, "birefringence_at_long_wavelengths": 0.007, "birefringence_at_589_nm": 0.007, "abbe_number": 80, "onset_of_direct_absorption_at_1_per_μm_eV": 8.5, "onset_above_band_gap_eV": 1.11, "onset_of_direct_absorption_at_10_per_μm_eV": 9.26, "direct_absorption_at_589_nm_per_μm": 0, "efficiency_of_an_ideal_solar_cell_0.5_μm_thick_by_direct_absorption_percent": 0.0}, "ground_state": {"method": "r²SCAN", "program": "dft", "energy_above_hull_meV_per_atom": 0, "magnetic_order": "none"}, "notes_on_the_results": {"notes": ["Every transition is moved up by 1.24 eV, which makes the least direct gap 7.50 eV, as in HSE06. The band gap in HSE06 is 7.39 eV, and without phonons nothing is absorbed between the two.", "The transition across r²SCAN's least direct gap, at Γ, is forbidden or nearly so: its Kane energy 2|p|²/m is under 0.01 eV. The first transition at that point whose mean Kane energy is 1 eV or more lies 1.69 eV higher.", "Direct absorption that is under 1 per μm, but can still matter in a thick piece, begins at the least direct gap of 7.50 eV.", "Some polarisation reaches 1 per μm at 8.42 eV, and at 8.77 eV all of them do, a spread of 0.34 eV. The first polarisation lies at 46° from b and the last nearly perpendicular to the bc plane, 89° apart.", "Up to 14 eV, the mean ε₂, smoothed, has peaks of 2.4 at 10.0 eV and 4.0 at 11.4 eV."]}, "run_times": {"this_property": ["HSE06 single point with band energies (22 atoms, 3×3×3 k-mesh, bands at 7 k-points): 25 s on 16 vCPUs (AMD EPYC).", "r²SCAN single point with independent-particle optics, 2 runs (22 atoms, 4×4×4 k-mesh): 10 s (1 k-point for the optics, 44 empty bands) and 2.8 min (67 empty bands) on 16 vCPUs (AMD EPYC).", "Together these used 55 vCPU-minutes."]}}